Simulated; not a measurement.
{"formula": "Tl2PbVCl6", "space_group": "P-1", "property": "band gap", "method": {"name": "HSE06, without phonons or spin–orbit coupling, but for the values that name the coupling", "program": "dft", "known_error": "In our tests on 44 magnetic insulators of 3d metals, HSE06 missed the measured gap, mostly an edge of absorption, by 0.7 eV on average, and was usually too wide."}, "notes": ["Whether the gap is direct is judged in the zone of the magnetic cell, which is twice as large as the crystal's primitive cell and folds its bands.", "Excitations within a partly filled d shell can absorb light far below this gap.", "That is with the moments along c, and is only an estimate, since a magnet's band edges may be other states in the two methods.", "The remaining notes are on the crystal's structure and ground state.", "r²SCAN+U+rVV10 can choose the wrong magnetic order, or give one to a crystal that really has none."], "caution": "The crystal's structure or ground state is in some doubt; see the notes after the results.", "structure": {"cell": {"a": 7.148, "b": 7.296, "c": 7.256, "alpha": 62.47, "beta": 60.59, "gamma": 62.64}, "sites": [["Tl", "2i", 0.2425, 0.2709, 0.2571], ["Pb", "1a", 0, 0, 0], ["V", "1h", 0.5, 0.5, 0.5], ["Cl", "2i", 0.2153, 0.6938, 0.3154], ["Cl", "2i", 0.2198, 0.6579, 0.8076], ["Cl", "2i", 0.3601, 0.1794, 0.6971]], "relaxed_in": "r²SCAN+U+rVV10 (U = 1 eV on V)", "starting_structure": "a calculated one from the Alexandria database"}, "values": {"band_gap_eV": 3.15, "gap_type": "indirect, but nearly direct", "least_direct_gap_eV": 3.17, "band_gap_with_spin_orbit_eV": 2.67, "sizes_of_the_largest_moments_within_atomic_spheres_μB": {"V": 2.49}}, "ground_state": {"method": "r²SCAN+U+rVV10", "program": "dft", "energy_above_hull_meV_per_atom": 46, "band_gap_eV": 2.44, "band_gap_with_spin_orbit_eV": 1.96, "magnetic_order": "antiferromagnetic", "kind_of_order_is_decided_in_this_method": false}, "notes_on_the_results": {"notes": ["The gap with spin–orbit coupling is HSE06's, less the 0.48 eV that the coupling takes from the gap in r²SCAN+U+rVV10 on this structure.", "The remaining notes are on the crystal's structure and ground state.", "The magnetic order is undecided, since the lowest states are too close to rank with confidence. The spins lie 7.1 Å or more apart and hardly couple, so they would be paramagnetic at all but the lowest temperatures.", "The gap depends on the order: in r²SCAN+U+rVV10 and on the same k-points, another state, with a net moment of 3.0 μB per formula unit, has a gap that is 0.16 eV narrower."]}, "run_times": {"this_property": ["HSE06 single point with band energies (20 atoms, 18 k-points, bands at 7 k-points, spin-polarised): 71 s on 32 vCPUs (Intel Xeon)."]}}